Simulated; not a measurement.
{"formula": "Y4PSe3", "space_group": "I4/mmm", "property": "electric field gradients and quadrupole couplings", "method": {"name": "r²SCAN", "program": "dft", "known_error": "In our tests on 74 crystals, 83 quadrupole couplings of various elements lay typically 10% from the measured ones, and within 25% four times in five, though small ones can be far off."}, "notes": ["The gradients are for atoms at rest. Vzz is the tensor's principal value of largest size. A site's number counts its element's sites in the structure's order."], "caution": "Some of these results are doubtful; see the notes after them.", "structure": {"cell": {"a": 5.728, "c": 11.54}, "sites": [["Y", "4c", 0, 0.5, 0], ["Y", "4e", 0, 0, 0.235], ["P", "2a", 0, 0, 0], ["Se", "2b", 0, 0, 0.5], ["Se", "4d", 0, 0.5, 0.25]], "relaxed_in": "r²SCAN", "starting_structure": "a calculated one, made by putting other elements into a structure from the Materials Project or the Crystallography Open Database and relaxing it with the learned potential PET-OMat"}, "values": {"sites": {"Y1": {"Vzz_1e21_V_per_m2": -5.29, "asymmetry": 0.07}, "Y2": {"Vzz_1e21_V_per_m2": -2.24, "asymmetry": 0.0}, "P": {"Vzz_1e21_V_per_m2": -2.13, "asymmetry": 0.0, "Vzz_axis": "along c (towards a neighbouring Y)"}, "Se1": {"Vzz_1e21_V_per_m2": 4.54, "asymmetry": 0.0}, "Se2": {"Vzz_1e21_V_per_m2": -0.21, "asymmetry": 0.0}}}, "ground_state": {"method": "r²SCAN", "program": "dft", "energy_above_hull_meV_per_atom": 17, "magnetic_order": "none"}, "notes_on_the_results": {"notes": ["By Löwdin's projections, P's p orbital along the axis of Vzz holds 1.37 electrons, and the two across it 1.35 each on average. These counts move charge from anions to cations, so they compare only between sites with like neighbours, and to about 0.03 electron. In our tests an imbalance of under 0.2 electron followed the gradient poorly.", "At Y1, Y2, Se1 and Se2, a coarser mesh of k-points may change the gradient by up to a quarter, or by 0.04 × 10²¹ V/m² where it is small.", "The remaining notes are on the crystal's structure and ground state.", "The crystal lies 17 meV per atom above another structure of this formula, one from Alexandria in space group Cmmm."]}, "run_times": {"this_property": ["r²SCAN single point with electric field gradients (8 atoms, 2,000 k-points): 12 s on 16 vCPUs (AMD EPYC).", "r²SCAN single point with electric field gradients (8 atoms, 972 k-points): 18 s on 4 vCPUs (AMD EPYC).", "r²SCAN single point (8 atoms, 432 k-points): 16 s on 4 vCPUs (AMD EPYC).", "Together these used 5.5 vCPU-minutes."]}}